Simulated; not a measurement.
{"formula": "Mg12Ga6Al", "space_group": "R-3", "property": "Bader charges", "method": {"name": "r²SCAN, with Bader's analysis of the density", "program": "our DFT code", "known_error": "In our tests on over 100 crystals, our DFT code's and VASP's mean charges of an element differed by 0.01 e in the median, and by about 0.3 e at most, in perchlorates, where our DFT code's match a calculation with all the electrons."}, "notes": ["Sites are numbered by element in the order of the structure's list, and are given only where an element's atoms differ by 0.05 e or more.", "A Bader charge is not an oxidation state: in a salt it's usually smaller, and in an alloy it also counts how the atoms share the space.", "Our own script averages the atoms' charges, and gives any maximum of the density on a bond between two like atoms of a non-metal or metalloid to those atoms.", "Electrons between the atoms, as in an electride, count as an atom's unless the density has a maximum there."], "values": {"mean_charges_e": {"Mg": 1.35, "Ga": -2.02, "Al": -4.01}, "charges_of_unlike_sites_e": {"Mg1": 1.31, "Mg2": 1.38}, "mean_basin_volumes_Å3": {"Mg": 8.3, "Ga": 36.2, "Al": 56.2}}, "structure": {"cell": {"a": 13.122, "c": 7.511}, "sites": [["Mg", "18f", 0.0072, 0.1384, 0.6659], ["Mg", "18f", 0.0669, 0.5664, 0.6691], ["Ga", "18f", 0.0264, 0.2753, 0.3364], ["Al", "3a", 0, 0, 0]], "relaxed_in": "r²SCAN", "starting_structure": "a calculated one from the Alexandria database"}, "ground_state": {"method": "r²SCAN", "program": "our DFT code", "energy_above_hull_meV_per_atom": 88, "magnetic_order": "none"}, "run_times": {"this_property": ["Our DFT code, r²SCAN single point with Bader charges (19 atoms, 256 k-points): 15 s on 16 vCPUs (AMD EPYC)."]}}